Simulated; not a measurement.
{"formula": "Zr3CoAl3Si2", "space_group": "P-62m", "property": "Bader charges", "method": {"name": "r²SCAN, with Bader's analysis of the density", "program": "our DFT code", "known_error": "In our tests on over 100 crystals, our DFT code's and VASP's mean charges of an element differed by 0.01 e in the median, and by about 0.3 e at most, in perchlorates, where our DFT code's match a calculation with all the electrons."}, "notes": ["A Bader charge is not an oxidation state: in a salt it's usually smaller, and in an alloy it also counts how the atoms share the space.", "Our own script averages the atoms' charges, and gives any maximum of the density on a bond between two like atoms of a non-metal or metalloid to those atoms.", "Electrons between the atoms, as in an electride, count as an atom's unless the density has a maximum there.", "The remaining notes are on the crystal's structure and ground state.", "r²SCAN puts the magnetic metals Cr, Fe and Co too low in energy beside many of their compounds, so one that has been made can seem unstable, most of all where that element is among its competing phases.", "r²SCAN can give a metal moments that are too large, or that the real one lacks, and can choose the wrong order."], "values": {"mean_charges_e": {"Zr": 1.38, "Co": -3.21, "Al": 1.31, "Si": -2.43}, "mean_basin_volumes_Å3": {"Zr": 14.8, "Co": 24.5, "Al": 9.2, "Si": 25.7}}, "structure": {"cell": {"a": 6.643, "c": 3.872}, "sites": [["Zr", "3f", 0.3953, 0, 0], ["Co", "1a", 0, 0, 0], ["Al", "3g", 0.7618, 0, 0.5], ["Si", "2d", "1/3", "2/3", 0.5]], "relaxed_in": "r²SCAN", "starting_structure": "a calculated one from the Alexandria database"}, "ground_state": {"method": "r²SCAN", "program": "our DFT code", "energy_above_hull_meV_per_atom": 47, "magnetic_order": "ferromagnetic"}, "run_times": {"this_property": ["Our DFT code, r²SCAN single point with Bader charges (9 atoms, 832 k-points, spin-polarised): 94 s on 4 vCPUs (AMD EPYC)."]}}